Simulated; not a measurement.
{"formula": "C6H4Cl2O2", "space_group": "P2_1/c", "property": "refractive index and optical absorption", "method": {"name": "r²SCAN+rVV10 by independent particles, moved to HSE06's gap, without excitons, local fields, phonons or spin–orbit coupling", "program": "dft", "known_error": "In our tests on three crystals of molecules or rare-gas atoms the refractive index was 6 to 9% too high, partly because their relaxed cells are denser than the measured ones."}, "notes": ["Local fields, which are strong in a molecule or a molecular ion, would lower the index most along its bonds, and can halve the birefringence, though they hardly changed a carbonate's.", "The onsets rest on HSE06's gap, which is too narrow in such crystals, and leave out excitons, which lower a real edge and so take back much of that error, or reverse it. In our two tests, that gap lay 0.3 and 0.4 eV above the measured edge of absorption.", "Coordinates of k are in the reciprocal axes of the conventional cell.", "The remaining notes are on the crystal's structure and ground state.", "In a crystal of molecules, the gap in r²SCAN+rVV10 was typically 35 to 45% narrower than by G₀W₀ in our tests."], "values": {"refractive_index_at_long_wavelengths": 1.81, "electronic_permittivity": 3.26, "refractive_index_at_589_nm": 1.85, "refractive_index_at_589_nm_by_polarisation": {"at 19° from a": 1.55, "along b": 1.91, "at 12° from c": 2.06}, "birefringence_at_long_wavelengths": 0.459, "birefringence_at_589_nm": 0.51, "abbe_number": 23, "onset_of_direct_absorption_at_1_per_μm_eV": 4.84, "onset_above_band_gap_eV": 0.05, "onset_of_direct_absorption_at_10_per_μm_eV": 5.01, "direct_absorption_at_589_nm_per_μm": 0, "efficiency_of_an_ideal_solar_cell_0.5_μm_thick_by_direct_absorption_percent": 0.0}, "structure": {"cell": {"a": 7.187, "b": 9.944, "c": 10.551, "beta": 120.43}, "sites": [["C", "4e", 0.1856, 0.1318, 0.4055], ["C", "4e", 0.1991, 0.0061, 0.3533], ["C", "4e", 0.2307, 0.1453, 0.5491], ["C", "4e", 0.2562, 0.6078, 0.9419], ["C", "4e", 0.2897, 0.0325, 0.6391], ["C", "4e", 0.3024, 0.5934, 0.0872], ["H", "4e", 0.1396, 0.2183, 0.3337], ["H", "4e", 0.2216, 0.2427, 0.5915], ["H", "4e", 0.2825, 0.7394, 0.8143], ["H", "4e", 0.3772, 0.7216, 0.6233], ["O", "4e", 0.2682, 0.7347, 0.9015], ["O", "4e", 0.3603, 0.7029, 0.1755], ["Cl", "4e", 0.1427, 0.5116, 0.674], ["Cl", "4e", 0.3514, 0.0452, 0.8202]], "relaxed_in": "r²SCAN+rVV10", "starting_structure": "a measured one from the Crystallography Open Database"}, "ground_state": {"method": "r²SCAN+rVV10", "program": "dft", "energy_above_hull_meV_per_atom": 238, "magnetic_order": "none"}, "notes_on_the_results": {"notes": ["Every transition is moved up by 0.83 eV, which makes the least direct gap 4.79 eV, as in HSE06. That is also its band gap.", "The transition across r²SCAN+rVV10's least direct gap, at a point near k = (0.5, 0.39, 0), is weak: its Kane energy 2|p|²/m is 0.13 eV, as a mean over polarisations. Several states lie at each end, and the Kane energy is summed over those at one end. The first transition at that point whose mean Kane energy is 1 eV or more lies 0.25 eV higher.", "Some polarisation reaches 1 per μm at 4.81 eV, and at 5.07 eV all of them do, a spread of 0.26 eV. The first polarisation lies along b and the last at 20° from a, 90° apart.", "Up to 12 eV, the mean ε₂, smoothed by 0.1 eV, has peaks of 9.4 at 5.5 eV and 3.7 at 11.6 eV.", "The remaining notes are on the crystal's structure and ground state.", "Its volume ends 7% smaller than in the measured structure from which it began. The calculation leaves out thermal and zero-point expansion."]}, "run_times": {"this_property": ["HSE06 single point with band energies (56 atoms, 12 k-points, bands at 9 k-points): 53 s on 32 vCPUs (Intel Xeon).", "r²SCAN+rVV10 single point with independent-particle optics (56 atoms, 24 k-points, 256 bands, k·p interpolation between the k-points): 97 s on 16 vCPUs (Intel Xeon).", "r²SCAN+rVV10 single point with independent-particle optics (56 atoms, 24 k-points, 1 k-point for the optics, 89 empty bands): 23 s on 16 vCPUs (Intel Xeon).", "Together these used 60 vCPU-minutes."]}}